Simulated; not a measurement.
{"formula": "Nb2SeBr3", "space_group": "C2/m", "property": "relaxed structure and formation energy", "method": {"name": "r²SCAN+rVV10", "program": "dft", "known_error": "On layered crystals in our tests, it missed measured formation enthalpies by 0.08 eV per atom and volumes by 1.9% on average. Its competing phases and elements may have used any of our builds. Put on one zero, their energies agreed within 0.13 meV per atom in nine of ten, but about one magnetic run in fifty ended in another state."}, "notes": ["The hull is built from a list of measured and predicted phases of these elements, in the same method. Most of those were relaxed by a learned potential and then loosely by DFT, which in a few left the potential's cell as it was.", "In our tests the cohesive energies of 22 transition metals missed by 0.4 eV per atom on average, and a compound carries its elements' errors in proportion.", "The states at the Fermi level are averaged over about 0.1 eV.", "A label such as Nb1 counts that element's sites, in the structure's order.", "The formation energy is relative to bcc Nb, trigonal Se and solid Br₂.", "Our list of phases has no other structure of this formula, so none was compared."], "structure": {"cell": {"a": 27.26, "b": 3.454, "c": 6.17, "beta": 94.28}, "sites": [["Nb", "4i", 0.12, 0, 0.3361], ["Nb", "4i", 0.3742, 0, 0.023], ["Se", "4i", 0.446, 0, 0.7815], ["Br", "4i", 0.0696, 0, 0.7233], ["Br", "4i", 0.196, 0, 0.1002], ["Br", "4i", 0.3218, 0, 0.4051]], "relaxed_in": "r²SCAN+rVV10", "before_relaxation": {"source": "a calculated one from the Alexandria database", "space_group": "C2/m", "cell": {"a": 29.567, "b": 3.478, "c": 6.228, "beta": 95.93}, "sites": [["Nb", "4i", 0.1204, 0, 0.3361], ["Nb", "4i", 0.374, 0, 0.0227], ["Se", "4i", 0.441, 0, 0.7909], ["Br", "4i", 0.0734, 0, 0.7175], ["Br", "4i", 0.1912, 0, 0.1104], ["Br", "4i", 0.3258, 0, 0.3971]]}}, "values": {"formation_energy_eV_per_atom": -1.072, "energy_above_hull_meV_per_atom": 12, "cohesive_energy_eV_per_atom": 4.52, "band_gap_eV": 0.0, "states_at_fermi_level_per_eV_per_atom": 0.11, "unenhanced_sommerfeld_coefficient_mJ_per_K2_per_mol_of_atoms": 0.26, "density_g_per_cm3": 5.78, "volume_Å3_per_atom": 24.14, "magnetic_order": "none", "dimensions_of_bonding": 2, "is_polar": false, "nearest_neighbours_Å": {"Nb–Se": 2.55, "Nb–Br": 2.62}, "neighbours": {"Nb1": "2 Se at 2.56 Å, 4 Br (1 at 2.62, 2 at 2.77 and 1 at 2.84 Å) and 4 Nb (2 at 2.82 and 2 at 3.45 Å) [NbSe₂Br₄ octahedron, angles 77 to 114°]", "Nb2": "1 Se at 2.55 Å, 5 Br (2 at 2.64, 2 at 2.73 and 1 at 2.85 Å) and 4 Nb (2 at 2.82 and 2 at 3.45 Å) [NbSeBr₅ octahedron, angles 79 to 114°]", "Se": "3 Nb (1 at 2.55 and 2 at 2.56 Å)", "Br1": "3 Nb (2 at 2.73 and 1 at 2.84 Å)", "Br2": "3 Nb (1 at 2.62 and 2 at 2.64 Å)", "Br3": "3 Nb (2 at 2.77 and 1 at 2.85 Å)"}, "lowest_mixture_of_other_formulas": [{"formula": "Nb3SeBr7", "space_group": "P3m1", "share_of_atoms": 0.786, "formation_energy_eV_per_atom": -1.156, "structure_is_by_analogy": true}, {"formula": "Nb2Se", "space_group": "C2/m", "share_of_atoms": 0.114, "formation_energy_eV_per_atom": -0.636, "structure_is_from": "the Materials Project"}, {"formula": "Nb3Se4", "space_group": "P6_3/m", "share_of_atoms": 0.1, "formation_energy_eV_per_atom": -1.03, "structure_is_from": "the Materials Project"}], "energy_above_that_mixture_meV_per_atom": 12}, "notes_on_the_results": {"notes": ["DFT reaches this structure both by itself and after a learned potential has taken the relaxation's first steps. No distortion of lower symmetry was looked for, except any that an order of spins or orbitals brings, so the crystal may be unstable against one.", "Through its 2 Se and 4 Br, Nb1 shares edges with 6 Nb. Through its 1 Se and 5 Br, Nb2 shares edges with 6 Nb.", "The strongest bonds, judged by their lengths, form layers, and the shortest contact between those is Br–Br at 3.71 Å.", "No lower state came from starting with parallel or opposed spins. The first, coarse run had moments, which died in the relaxation."]}, "run_times": {"relaxation_and_ground_state": ["The learned potential PET-MAD, first guess at the structure, which DFT may not use (12 atoms): 15 s on 4 vCPUs (Intel Xeon).", "r²SCAN+rVV10 single point, 10 runs (spin-polarised): from 6 s (12 atoms, 75 k-points, light settings) to 18 s (24 atoms, 40 k-points, light settings) on 16 vCPUs, summing to 1.7 min.", "r²SCAN+rVV10 single point, 3 runs (12 atoms, light settings): from 14 s (75 k-points) to 16 s (100 k-points) on 4 vCPUs (Intel Xeon), summing to 45 s.", "r²SCAN+rVV10 relaxation, 7 runs (12 atoms): from 8 s (64 k-points, spin-polarised, 2 steps) to 2.0 min (144 k-points, spin-polarised, 7 steps) on 16 vCPUs, summing to 4.3 min.", "r²SCAN+rVV10 single point with band energies (12 atoms, 192 k-points, bands at 214 k-points): 18 s on 16 vCPUs (AMD EPYC).", "Together these used 1.8 vCPU-hours."]}}